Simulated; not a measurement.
{"material": "P3₁21 GeO₂(10-10) on P-6m2 WN(0001)", "what": "A dielectric film's permittivity, and the inverse capacitance of its ideal interface, calculated in r²SCAN+rVV10", "check_against_measurements": "The interface capacitance from this method failed its check against measurements, so it is only an ideal, abrupt interface's and shouldn't be taken for a real device's. On six measured capacitors it did worse than guessing, being about 60 m²/F too low for two of amorphous Al₂O₃, for which sapphire stood in, and from 7 too low to 9 too high for the others. The permittivities were far better than guessing, but also missed the bars that were set beforehand: the static one through a few crystals with soft modes, and the electronic one narrowly.", "cell": {"method": "Both lattices are from r²SCAN+rVV10 in VASP, and the electrode is strained to fit the film. This is the pair's smallest fit, whose faces needn't be those that would grow. The learned potential PET-MAD, with D3's dispersion, relaxed 64 placings and chose the endings and how the two lie. r²SCAN+rVV10 in our DFT code then relaxed the stack to 0.01 eV/Å, within any symmetry that it nearly had, and with the electrode's last 3 Å held where that potential left it. The DFT runs have no spin. It wasn't searched for unstable modes, and nothing tests whether the two would react.", "film": {"bulk_lattice_lengths_A": [4.927, 4.927, 5.651], "atoms": 45, "thickness_between_outer_atoms_A": 19.6, "plane_at_the_interface_before_relaxing": "2 O"}, "electrode": {"bulk_lattice_lengths_A": [2.845, 2.845, 2.888], "atoms": 32, "thickness_between_outer_atoms_A": 9.9, "plane_at_the_interface_before_relaxing": "4 W", "strain_in_the_plane": "+0.0% and −0.7%"}, "shortest_distance_across": "1.91 Å, from the electrode's W to the film's O"}, "definitions": "The permittivity is along the film's normal. For a film of thickness t, 1/C per area is t/(ε ε₀) plus this one interface's inverse capacitance, and a capacitor's other interface adds its own. t counts from where the film would begin if all its atoms had the density of its middle, and each Å by which that plane is moved into the film adds 11.29/ε m²/F. A negative value only means that the film acts thinner than t. The added oxide thickness is the same quantity in Å of SiO₂. The electrode's imperfect screening is included. A small part of that, the Fermi level's rise within its bands, was worked out from its levels outside the program. Here t counts from 1.23 Å above the electrode's highest atom. Our DFT code's own output counts t from the input's dielectric_boundary, midway between the two sides, and lacks that small part, so it prints another value.", "with_relaxed_ions": {"method": "r²SCAN+rVV10, on 5×5 k-points with 0.15 eV of Gaussian smearing. A charged sheet over the film draws in 3×10¹² electrons per cm², and the values come from a straight line through the potential's change in the film. The ions relax in its field, at 0 K, with the film free along its normal and in shear but clamped in its plane. Constant forces cancel those that the first relaxation left.", "program": "Our DFT code (PAW, 500 eV)", "known_error": "The permittivity was a median of 4% from measurements at room temperature, on 39 crystals, but four of the five measured above 30 came out 18 to 110% too high. The inverse capacitance failed its check, and in trials on about 40 stacks a thicker film, a tighter relaxation or an electrode's finer k-mesh moved it by up to 0.8 m²/F, but for one that then fell into another structure.", "errors_from_the_lines_bend_and_any_leak_alone": {"permittivity": 0.03, "inverse_capacitance_m2_per_F": 0.08}, "static_permittivity": 6.43, "inverse_interface_capacitance_m2_per_F": -1.0, "added_oxide_thickness_A": -0.4}, "with_frozen_ions": {"method": "r²SCAN+rVV10, on 5×5 k-points with 0.15 eV of Gaussian smearing. A charged sheet over the film draws in 3×10¹² electrons per cm², and the values come from a straight line through the potential's change in the film. The ions are frozen.", "program": "Our DFT code (PAW, 500 eV)", "known_error": "The permittivity was 5% too high on average, against 36 measured crystals. This inverse capacitance wasn't compared with measurements. A k-mesh twice as fine moved it by up to 0.3 m²/F on ten electrodes. VASP repeated it within 0.5 on five of the six stacks that had a value in both codes.", "errors_from_the_lines_bend_and_any_leak_alone": {"permittivity": 0.01, "inverse_capacitance_m2_per_F": 0.2}, "electronic_permittivity": 2.99, "inverse_interface_capacitance_m2_per_F": -2.3, "added_oxide_thickness_A": -0.8}, "bulk_crystal": {"method": "The dielectric response of the film's bulk crystal in r²SCAN+rVV10, along the film's normal, at 0 K and in a fixed cell", "program": "our DFT code", "known_error": "Against measurements, the electronic value was 5% too high on average (41 crystals). The static one was a median of 5% off (43), but up to 60% too high where a mode is soft, and over three times too high in rutile.", "pressure_at_this_lattice_GPa": -0.1, "static_permittivity": 6.02, "electronic_permittivity": 2.99}, "structure": {"about": "As relaxed above. The first 45 atoms are the film's.", "cell_in_the_plane_A": [[4.927, 0.0], [0.0, 5.651]], "symbols": "O Ge O O O Ge Ge O O O Ge O O O Ge Ge O O O Ge O O O Ge Ge O O O Ge O O O Ge Ge O O O Ge O O O Ge Ge O O N W N W N W N W N W N W N W N W N W N W N W N W N W N W N W N W", "positions_A": "3.33 0.40 37.36; 4.01 1.75 36.48; 3.85 3.23 37.38; 0.74 1.32 36.10; 1.58 4.28 35.98; 3.23 4.56 36.44; 0.78 5.53 35.07; 4.07 4.92 34.92; 3.31 2.16 34.92; 1.45 0.39 33.56; 2.52 1.78 33.44; 1.63 3.24 33.08; 3.65 1.35 32.18; 4.32 4.24 31.74; 1.04 3.75 31.52; 3.50 -0.02 31.08; 1.87 5.11 30.79; 1.23 2.33 30.50; 4.12 0.50 29.54; 0.21 1.87 29.17; 4.16 3.27 28.81; 1.24 1.37 27.86; 1.87 4.24 27.49; 3.53 3.75 27.26; 1.06 -0.02 26.81; 4.33 5.14 26.57; 3.72 2.35 26.23; 1.68 0.48 25.26; 2.68 1.87 24.91; 1.70 3.28 24.57; 3.71 1.38 23.59; 4.35 4.26 23.24; 1.07 3.75 23.02; 3.53 -0.01 22.54; 1.89 5.11 22.28; 1.27 2.31 22.04; 4.15 0.49 20.99; 0.35 1.79 20.66; 4.36 3.28 20.28; 1.56 1.11 19.60; 2.26 4.10 18.13; 3.94 3.76 18.66; 1.55 0.31 18.02; 4.72 5.22 17.98; 4.55 2.36 17.81; 2.98 5.23 6.00; 4.62 5.23 7.13; 2.98 5.23 8.67; 4.61 5.24 10.06; 2.98 5.23 11.50; 4.62 5.21 12.94; 3.00 5.20 14.37; 4.61 5.22 15.83; 2.98 2.41 6.00; 4.62 2.41 7.13; 2.98 2.41 8.67; 4.62 2.40 10.06; 2.97 2.41 11.50; 4.62 2.42 12.94; 3.00 2.44 14.37; 4.61 2.40 15.90; 0.52 1.00 6.00; 2.16 0.99 7.13; 0.51 0.99 8.67; 2.15 0.99 10.05; 0.52 0.99 11.50; 2.16 0.99 12.92; 0.48 1.00 14.34; 2.13 1.01 15.73; 0.52 3.82 6.00; 2.16 3.82 7.13; 0.51 3.82 8.67; 2.16 3.82 10.05; 0.52 3.82 11.48; 2.15 3.83 12.95; 0.52 3.81 14.38; 2.19 3.84 15.86"}, "run_times": ["structure search with the learned potential PET-MAD and D3 (77 atoms): 324 s on 16 vCPUs (AMD EPYC).", "r²SCAN+rVV10 relaxation of the stack in our DFT code (77 atoms): 603 s on 16 vCPUs (AMD EPYC).", "r²SCAN+rVV10 gating of the stack with frozen ions in our DFT code (77 atoms): 314 s on 16 vCPUs (AMD EPYC).", "r²SCAN+rVV10 gating of the stack with relaxed ions in our DFT code (77 atoms): 946 s on 32 vCPUs (AMD EPYC).", "r²SCAN+rVV10 dielectric response of the bulk crystal in our DFT code (9 atoms): 50 s on 16 vCPUs (AMD EPYC)."]}